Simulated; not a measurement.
{"series": "The resistance of grain boundaries in Pd (fcc): the misorientation of the (111) twin, on other planes through [1-10]", "what_changes": "the plane's inclination to (111). A member keeps its usual name, which may be another description of the same boundary.", "about": "These values are gathered from the members' own records, and the series may have further members that aren't given here. A pair of members is compared in the methods that have both. The methods disagree on it if two put it in opposite orders, each by more than any stated margin, and it's otherwise too close to tell if one is within that margin. Signs are counted likewise. A percentage is null where the mean size is within the margin. Agreement between methods doesn't show that they're right.", "quantities": [{"quantity": "the specific resistance at 300 K, in fΩ m²", "methods_and_checks": ["The resistance leaves out the perfect crystals' ballistic one. This method missed its lab check. As a share of what measured polycrystals show for each boundary crossed, which is itself uncertain by up to twofold, the median resistance of clean coincidence boundaries was about 90% in Al, 20% in Cu and 20% in Ni. Against less certain measurements it was about 50% in Au and 80% in Mo. Aluminium's coherent twin resisted 9 times as much as in its one measurement, in each of two programs. Earlier studies by this method missed too, as real boundaries in bulk metals resisted more than the calculated ones."], "members": [{"member": "Σ3 (111)[1-10] symmetric tilt boundary, at 0.0°"}, {"member": "Σ3 (441)/(225)[1-10] asymmetric tilt boundary, at 25.2°"}, {"member": "Σ3 (771)/(113)[1-10] asymmetric tilt boundary, at 29.5°"}, {"member": "Σ3 (55-1)/(117)[1-10] asymmetric tilt boundary, at 43.3°"}, {"member": "Σ3 (22-1)/(001)[1-10] asymmetric tilt boundary, at 54.7°"}, {"member": "Σ3 (77-5)/(-1 -1 11)[1-10] asymmetric tilt boundary, at 62.1°"}, {"member": "Σ3 (11-1)/(-1-15)[1-10] asymmetric tilt boundary, at 70.5°"}, {"member": "Σ3 (55-7)/(-1-13)[1-10] asymmetric tilt boundary, at 80.0°"}, {"member": "Σ3 (112)[1-10] symmetric tilt boundary, at 90.0°"}]}]}